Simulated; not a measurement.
{"fragment": "HF", "formula": "HF", "face": "D0₂₃-ZrAl₃(110)", "about": "Part of a network of reactions for the thermal atomic layer deposition of ZrAl3 on itself. The slab was cut from the crystal at rev-vdW-DF2's lattice (a = 4.007, c = 17.296 Å), and is 8.6 Å thick, with its lowest 57% of atoms held and Al outermost. In rev-vdW-DF2 it had the lowest surface energy of 26 endings of 5 low-index faces that aren't polar, each in its smallest cell, at chemical potentials midway between those of the film's equilibria with its two neighbouring solids. In rev-vdW-DF2's tests of this slab with Cl, CO and an adatom, a finer k-mesh than the energies' moved an energy of adsorption by up to 0.03 eV (1.9%), a wider cell (where the site was the same) by 0.01 eV (0.7%), and more held layers by 0.05 eV (3.6%), where the percentages are of those energies' mean size. The film is taken to be this form of the crystal, though it may grow in another, or be amorphous.", "method": "Plane-wave PAW DFT. rev-vdW-DF2 made the structures and vibrations, from starts that learned potentials proposed, and r²SCAN+rVV10, optB88-vdW and RPBE are single points on those structures. optB88-vdW is close kin to rev-vdW-DF2, so their agreement shows little, and RPBE has no dispersion, so it binds large fragments too weakly. A star marks what is adsorbed. Each fragment is alone in its cell on a clean face, where a film that grows is crowded and rough. Energies are electronic, with no zero-point energy unless they say so. The slab is Al66Zr18, with its lowest 48 atoms held, in a cell of 1.47 nm² by 27.5 Å, with a dipole correction. Its k-mesh is 2×2 shifted for structures and 3×3 shifted for energies, which are extrapolated from a Gaussian smearing of 0.2 eV. Each energy had a search for lower electronic states. rev-vdW-DF2's also tested for a magnet, and the other methods have spin only where it found one. Free molecules and solids were relaxed in rev-vdW-DF2 too, in cells and meshes of their own, and each method has one cutoff for them and the slab. Atoms count as bonded within 1.22 times the sum of their covalent radii plus 0.1 Å, and hollows of different stacking aren't told apart. Wavenumbers are with the slab held still, so by the reduced mass the stretch of a bond to one of its atoms is too low, by up to about half where that atom is much the lighter.", "search": "The learned potential PET-MAD relaxed 32 starts, which were made by docking it at random sites. It then tried 16 changes to the lowest. Another learned potential relaxed 48 more starts. DFT relaxed 5 of the proposed structures.", "known_errors": ["Against 9 binding energies of H, O and small molecules on Ru, Rh and Ir, derived from measurements, the mean absolute error was 0.33 eV (29% of the mean size) in rev-vdW-DF2, 0.49 (43%) in r²SCAN+rVV10, 0.33 (29%) in optB88-vdW and 0.29 (25%) in RPBE. In rev-vdW-DF2, all of them were too strong. RPBE's error is mostly that of NH₃ and two alkanes, which it binds too weakly or not at all. In rev-vdW-DF2, 7 differences between them of over 0.2 eV (0.61 on average) were 25% off, and 100% had the right sign. So rev-vdW-DF2 missed our pass mark (0.2 eV and 25%, with differences under 50% off and 85% right in sign). Trends between faces are barely tested. No measured case had a halogen, a precursor or a large ligand, or was on Mo or a compound.", "A random 75 early fragments were searched again, about three times as hard and from another seed. In rev-vdW-DF2 that found a state over 0.1 eV lower (3% of a mean formation energy) in 6 of them, by at most 0.8 eV. The larger ones among them had had about 50 to 65 starts on PET-MAD, where later ones have 112."], "adsorption_energy_eV": {"reaction": "HF(g) → HF*", "rev-vdW-DF2": -0.29, "r²SCAN+rVV10": -0.31, "optB88-vdW": -0.29, "RPBE": -0.08, "range": "0.23 eV, 95% of their mean size (0.02 eV without RPBE)", "signs": "agree"}, "desorption": {"about": "Whole, by detailed balance with an ideal gas, assuming that every collision sticks with no barrier, on 15 sites a nm². It may react sooner. The adsorbate's atoms vibrate harmonically on a rigid slab, with imaginary modes and those under 50 cm⁻¹ raised to that, which understates the entropy of what is loosely bound.", "°C": [200, 300, 400], "rev-vdW-DF2_zero_point_change_on_adsorbing_eV": 0.02, "free_energy_of_adsorption_at_10_Pa_eV": {"rev-vdW-DF2": [0.68, 0.88, 1.08], "r²SCAN+rVV10": [0.66, 0.86, 1.05], "optB88-vdW": [0.68, 0.88, 1.08], "RPBE": [0.89, 1.09, 1.28]}, "log10_rate_constant_per_s": {"rev-vdW-DF2": [11.5, 11.9, 12.2], "r²SCAN+rVV10": [11.2, 11.7, 12.1], "optB88-vdW": [11.5, 12.0, 12.3], "RPBE": [13.7, 13.8, 13.8], "range": [2.5, 2.1, 1.7], "range_without_RPBE": [0.3, 0.3, 0.2]}}, "in_rev-vdW-DF2": {"bonded": "F to 1 Al", "bonds_to_the_slab_Å": {"F1–Al(s)": [2.29]}, "own_bonds_Å": {"F1–H2": 0.98}, "bader_charge_e": -0.18, "bader_charges_e": {"F1": -0.8, "H2": 0.62}, "work_function_eV": {"clean": 4.21, "with_it": 4.28}, "largest_move_of_a_slab_atom_Å": 0.06, "wavenumbers_cm-1": "76 83 97 382 620 3046", "poses_and_their_eV_above_it_on_the_structures_mesh": [["F to 1 Al", 0.0], ["no bond to the slab", 0.01]], "structure_Å": "F1 0.00 0.00 1.80; H2 0.75 -0.44 1.35; Al(s) -0.77 0.65 -0.26"}, "doubts": ["Some of these results are doubtful; see the notes after them."], "notes_on_the_results": {"doubts": ["In DFT 1 of its 5 starts didn't stay whole, and the lowest of those became F* + H*, so this minimum may be a high and short-lived one, whose energy is no guide to how strongly the face binds it."]}, "run_times": ["a search for a fragment's poses with the learned potential PET-MAD (86 atoms): 133 s on 16 vCPUs (Intel Xeon).", "relaxations with a learned potential, and not DFT (86 atoms): 11 s on one shared H100.", "rev-vdW-DF2 relaxation of a slab, 6 runs (84 to 86 atoms): 34 to 493 s each on 16 vCPUs (AMD EPYC, Intel Xeon).", "rev-vdW-DF2 single point on a slab, with a search for lower electronic states, 4 runs (84 to 86 atoms): 20 to 343 s each on 16 vCPUs (AMD EPYC, Intel Xeon).", "r²SCAN+rVV10 single point on a slab, with a search for lower electronic states, 2 runs (84 to 86 atoms): 112 to 381 s each on 16 vCPUs (AMD EPYC, Intel Xeon).", "optB88-vdW single point on a slab, with a search for lower electronic states, 2 runs (84 to 86 atoms): 45 to 71 s each on 16 vCPUs (AMD EPYC, Intel Xeon).", "RPBE single point on a slab, with a search for lower electronic states, 2 runs (84 to 86 atoms): 30 to 37 s each on 16 vCPUs (AMD EPYC).", "rev-vdW-DF2 force constants of an adsorbate by finite differences in the DFT code (86 atoms): 202 s on 16 vCPUs (Intel Xeon)."]}